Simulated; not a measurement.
{"material": "amorphous Ga₂₈Sb₂₇Te₃₉Se₆", "nominal_atomic_percent": {"Ga": 28.0, "Sb": 27.0, "Se": 6.0, "Te": 39.0}, "how_its_cells_were_made": "A learned potential (a NEP) cooled 6 melts of about 100 atoms (starting temperature 1200 K) at 0.7 K/ps, under 0.3 GPa, and another, PET-MAD, annealed them. VASP, in r²SCAN+rVV10 without spin, then relaxed each glass's atoms and volume at 0 K. The melts were cooled under a load, which was chosen to bring six trial glasses near their measured densities. So fast a quench leaves more disorder than a real glass has, and the composition may really crystallise or unmix.", "cell": "Number 5 of 6. One cell's values scatter about the glass's.", "atoms_in_the_cell": {"Ga": 27, "Sb": 27, "Se": 6, "Te": 38}, "structure": {"method": "A learned potential's quench, last relaxed in r²SCAN+rVV10 by our DFT code.", "cubic_cell_side_angstrom": 14.542, "positions_angstrom": {"Ga": [[10.5, 6.76, 9.86], [2.09, 2.15, 3.35], [13.23, 3.94, 11.48], [11.77, 10.37, 6.11], [9.71, 10.99, 14.27], [5.11, 9.11, 3.51], [8.76, 14.52, 12.23], [13.85, 13.72, 6.31], [3.22, 11.18, 0.34], [14.1, 5.08, 0.59], [1.77, 2.43, 11.62], [1.51, 10.31, 11.77], [8.48, 2.74, 9.37], [11.87, 12.01, 3.21], [10.11, 6.85, 7.4], [13.61, 8.27, 9.11], [6.42, 8.37, 7.9], [1.9, 6.41, 11.72], [7.54, 8.53, 11.16], [7.45, 11.56, 10.37], [8.31, 14.32, 7.92], [5.26, 0.01, 10.28], [0.28, 12.41, 0.29], [5.31, 12.31, 7.02], [4.3, 6.21, 11.53], [3.4, 6.54, 0.86], [7.35, 4.86, 9.57]], "Sb": [[10.64, 8.4, 2.68], [5.43, 4.96, 4.47], [1.34, 13.02, 11.05], [8.65, 7.39, 0.9], [0.5, 14.36, 3.98], [1.61, 6.15, 4.35], [8.18, 2.29, 4.92], [10.73, 2.63, 0.85], [12.0, 4.99, 6.81], [3.75, 0.57, 1.71], [3.3, 4.55, 2.63], [12.0, 3.43, 3.3], [2.48, 12.31, 4.0], [8.57, 4.45, 1.45], [9.75, 0.75, 3.08], [4.14, 1.6, 5.21], [5.95, 2.48, 1.58], [3.63, 6.06, 6.46], [0.75, 11.9, 7.62], [5.87, 3.07, 13.25], [2.77, 3.37, 7.11], [13.3, 14.08, 10.21], [7.52, 0.06, 1.51], [3.13, 13.77, 6.5], [1.28, 10.11, 5.45], [9.51, 4.73, 4.15], [5.57, 13.54, 3.35]], "Se": [[5.22, 12.17, 9.59], [1.24, 10.7, 1.62], [6.5, 1.24, 8.6], [3.06, 8.21, 2.7], [0.87, 4.5, 10.51], [3.48, 9.79, 12.99]], "Te": [[13.16, 13.89, 1.84], [7.73, 12.62, 6.11], [1.07, 7.04, 14.18], [6.11, 0.0, 12.75], [0.24, 2.67, 1.21], [11.13, 8.74, 14.3], [0.59, 3.52, 5.28], [5.56, 11.08, 1.72], [12.03, 4.99, 13.53], [5.1, 8.43, 10.21], [13.83, 1.2, 8.03], [9.46, 13.2, 10.04], [13.84, 1.45, 12.29], [11.34, 12.98, 5.63], [12.79, 10.72, 8.49], [1.56, 8.49, 9.9], [13.99, 6.92, 6.95], [3.06, 3.01, 13.78], [9.9, 1.78, 7.2], [6.93, 7.24, 3.57], [10.53, 13.42, 13.82], [12.91, 6.04, 2.77], [2.51, 13.67, 13.92], [5.53, 6.27, 13.88], [2.76, 0.76, 9.8], [13.35, 9.85, 4.02], [9.7, 8.87, 5.72], [7.49, 6.05, 7.22], [9.42, 11.17, 2.46], [4.89, 4.16, 10.04], [13.75, 11.21, 12.75], [8.53, 9.66, 8.92], [4.73, 9.71, 6.21], [9.5, 2.37, 11.81], [7.36, 10.56, 12.89], [12.33, 7.92, 11.25], [11.49, 4.22, 9.5], [8.53, 6.17, 11.61]]}}, "density": {"method": "The volume that VASP's r²SCAN+rVV10 gave after the learned potential's quench.", "known_error": "It was about 4% under the measured density in 32 chalcogenide glasses and films.", "g_per_cm3": 5.67}, "thermal_conductivity": {"method": "Calculated by the harmonic theory of Allen and Feldman, in r²SCAN+rVV10 without spin, by our plane-wave PAW DFT code. That relaxed the cell's atoms again at its volume, to 0.003 eV/Å, and found its force constants by perturbation theory, at 420 eV and Γ. They were interpolated to 4×4×4 wavevectors, with the long-ranged forces of the Born charges. A mode's diffusivity sums its couplings to the others by the heat flux, and we gave that sum's delta function a Gaussian's standard deviation of 0.37 meV, which is four spacings of the lower half of the modes. The modes have Bose–Einstein statistics, and the structure is frozen at every temperature. Anharmonicity, the long free paths of sound waves, any electrons' heat and a film's interfaces are left out.", "known_error": "It usually reads low, and it failed its check on changes. For about 35 chalcogenide glasses and films at room temperature, it gave a median of about 0.75 of the measured value, and 0.6 to 1.15 for eight in ten. Most bulk selenides read about 0.7, as did Ge₂Sb₂Te₅, the best-measured film, while one laboratory's films and two Te-rich glasses mostly read high. It followed the changes among bulk Ge–Ga–Se glasses, but among like tellurides it did worse than assuming none. Other temperatures are unchecked, and many such glasses soften or crystallise below 600 K.", "at_300_k_w_per_m_k": 0.15, "along_x_y_and_z_at_300_k_w_per_m_k": [0.142, 0.155, 0.152], "by_temperature_w_per_m_k": {"100 K": 0.139, "150 K": 0.145, "200 K": 0.148, "250 K": 0.149, "300 K": 0.15, "400 K": 0.151, "500 K": 0.151, "600 K": 0.151}}, "dielectric_response": {"method": "Perturbation theory in r²SCAN+rVV10 by our DFT code, on one shifted k-point, with the ions' part from the harmonic modes at Γ. One soft mode can dominate that part in a cell.", "known_error": "These weren't checked against measurements, and defect levels in a quenched cell's gap can inflate them. In 99 chalcogenide cells the electronic constant was a median 6% above that of a method in VASP, and the static one 9%. In this cell, the program warned that the k-points may be too few for this response.", "electronic_dielectric_constant": 18.1, "static_dielectric_constant": 53.1, "mean_born_charges_e": {"Ga": 2.44, "Sb": 0.63, "Se": -2.27, "Te": -1.82}}, "run_times": ["r²SCAN+rVV10 relaxation, perturbation theory with a field and Allen–Feldman sums in our DFT code (98 atoms): 3,254 s on 16 vCPUs (AMD EPYC)."]}